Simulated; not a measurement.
{"formula": "Si2CN4", "space_group": "Aea2", "property": "a dopant's or impurity's charge states, levels and formation energy", "of": {"defect": "interstitial Co"}, "series": ["Guests between the atoms in Si2CN4 (Aea2)", "Co between the atoms in different crystals"], "results": {"r²SCAN": {"method": {"name": "r²SCAN supercell at one k-point, searched from several starting structures in PBEsol, corrected for its size, and set against HSE06's band edges, with the energies of the states that are stable or nearly so from a larger supercell of 168 atoms", "program": "VASP 6.6.1 for the supercells and the alignment of the band edges, and our DFT code for the host's permittivities, gap in HSE06 and competing phases, with our own scripts for the search, the relaxations and the size correction", "known_error": "As it's run here, against 10 measured levels of interstitials (all in Si or Ge), this method was 0.08 eV off on average, or 7% of the gap (18% at worst), where guessing mid-gap is 27% off. Any that it didn't find in the gap (2) count as at its edge. That passed our mark. The tests of the method as it's run here weren't blind: the calculation, and our rules for which values count, were refined after results on those cases had been seen, though nothing was fitted to them. Formation energies were checked only for 8 interstitial 3d metals in Si, and were 0.43 eV (16%) from measured ones on average, and mostly too low.", "formation_energies": "They are VASP's, all lowered by 0.03 eV, which is our DFT code's difference from it on single points at a charge of +1, each with its own elements. That is because VASP's PAW files here are lighter. At a charge of −3 the shifted energy still lies about 0.10 eV below our DFT code's."}, "values": {"host_band_gap_in_HSE06_eV": 5.77, "stable_charges": [2, 1, 0, -1, -2, -3], "transition_levels": [{"charges": "+2/+1", "above_valence_band_eV": 1.56, "below_conduction_band_eV": 4.21}, {"charges": "+1/0", "above_valence_band_eV": 3.09, "below_conduction_band_eV": 2.69}, {"charges": "0/-1", "above_valence_band_eV": 3.91, "below_conduction_band_eV": 1.87}, {"charges": "-1/-2", "above_valence_band_eV": 4.04, "below_conduction_band_eV": 1.73}, {"charges": "-2/-3", "above_valence_band_eV": 5.22, "below_conduction_band_eV": 0.56}], "formation_energy_with_fermi_level_at_valence_band_top_eV": {"+2": -2.0, "+1": -0.44, "0": 2.64, "-1": 6.55, "-2": 10.59, "-3": 15.81}, "formation_energy_with_fermi_level_in_mid_gap_eV": 2.44, "growth_for_these_energies": {"favours_the_defect": "most", "chemical_potentials_from_elements_at_0_K_eV": {"Co": 0.0}, "in_equilibrium_with": ["elemental Co"]}, "unpaired_electrons": {"+2": 3, "+1": 2, "0": 1, "-1": null, "-2": 1, "-3": 0}, "capture_of_a_carrier": {"charge_before": 0, "captures": "hole", "zero_phonon_line_eV": 3.09, "relaxation_energy_eV": 2.05, "mean_phonon_energy_meV": null, "huang_rhys_factor": null, "classical_barrier_to_nonradiative_capture_eV": null, "emission_peak_if_radiative_eV": 1.04, "emission_width_at_300_K_eV": null}}, "bader_charges": {"method": "Bader's partition of r²SCAN's density in our DFT code, on VASP's structures and spins, in units of e. They are usually much smaller than formal charges.", "by_the_cell's_charge": {"+2": {"guest": 1.24, "nearest_neighbours": [{"element": "N", "count": 5, "mean_charge": -1.85, "in_the_perfect_crystal": -1.93}]}, "+1": {"guest": 0.81, "nearest_neighbours": [{"element": "N", "count": 5, "mean_charge": -1.9, "in_the_perfect_crystal": -1.93}]}, "0": {"guest": 0.72, "nearest_neighbours": [{"element": "C", "count": 2, "mean_charge": 1.46, "in_the_perfect_crystal": 1.94}, {"element": "N", "count": 2, "mean_charge": -1.73, "in_the_perfect_crystal": -1.81}]}, "−1": {"guest": 0.73, "nearest_neighbours": [{"element": "C", "count": 2, "mean_charge": 1.19, "in_the_perfect_crystal": 1.94}, {"element": "N", "count": 2, "mean_charge": -1.78, "in_the_perfect_crystal": -1.81}]}, "−2": {"guest": 0.79, "nearest_neighbours": [{"element": "C", "count": 3, "mean_charge": 1.24, "in_the_perfect_crystal": 1.94}, {"element": "N", "count": 3, "mean_charge": -1.84, "in_the_perfect_crystal": -1.81}]}, "−3": {"guest": 0.65, "nearest_neighbours": [{"element": "C", "count": 3, "mean_charge": 1.13, "in_the_perfect_crystal": 1.94}, {"element": "N", "count": 2, "mean_charge": -1.87, "in_the_perfect_crystal": -1.81}]}}}, "second_code": {"method": "Our DFT code repeated the stable states in r²SCAN as single points on VASP's structures and spins, with its own PAW files and its own energies of the elements. It then searched each for a lower electronic state, with the spin free and the atoms held. The structures, the band edges, any change in a larger supercell and any hydrogen-like estimate are taken from the first calculation, so those aren't checked.", "levels_above_valence_band": {"(+2/+1)": {"VASP_eV": 1.56, "dft_eV": 1.6, "difference_as_percent_of_the_gap": 0.7}, "(+1/0)": {"VASP_eV": 3.09, "dft_eV": 3.12, "difference_as_percent_of_the_gap": 0.7}, "(0/−1)": {"VASP_eV": 3.91, "dft_eV": 3.89, "difference_as_percent_of_the_gap": -0.2}, "(−1/−2)": {"VASP_eV": 4.04, "dft_eV": 4.12, "difference_as_percent_of_the_gap": 1.2}, "(−2/−3)": {"VASP_eV": 5.22, "dft_eV": 5.22, "difference_as_percent_of_the_gap": 0.2}}, "formation_energy_from_the_elements_in_mid_gap": {"VASP_eV": 2.47, "dft_eV": 2.44, "difference_as_percent": -1.1}, "search_by_charge": {"+2": "It found no state more than 0.05 eV lower.", "+1": "It found no state more than 0.05 eV lower.", "0": "It found no state more than 0.05 eV lower.", "−1": "It found no state more than 0.05 eV lower.", "−2": "It found no state more than 0.05 eV lower.", "−3": "It found no state more than 0.05 eV lower."}}, "g0w0": {"method": "Our DFT code ran G₀W₀ from r²SCAN, without spin–orbit coupling, on the host's own cell, with a k-mesh of 3×3×3, and on the defect's closed shells, with the supercell's 84 sites and one k-point. A closed shell's quasiparticle gives the level with the atoms held, and our own code corrects that for the cell's size, taking its charge as a point. VASP's energy of the relaxation that follows is added where an electron leaves, and subtracted where one arrives. A level that takes several electrons at once is the mean of its steps. These levels weren't converged in the cell's size or checked against measurements, and a d or f level can depend strongly on the functional from which G₀W₀ starts.", "host's_gap_eV": 7.07, "levels": {"(−2/−3)": {"r²SCAN's_level_as_percent_of_HSE06's_gap": 90, "G₀W₀'s_level_above_its_valence_band_eV": 6.0, "as_percent_of_its_gap": 85, "steps": [{"from_charge": -3, "to_charge": -2, "G₀W₀'s_level_with_the_atoms_held_eV": 5.07, "r²SCAN's_relaxation_energy_eV": 0.93}]}}}}, "HSE06": {"method": {"name": "HSE06 supercell at one k-point, with the atoms relaxed from where r²SCAN left them after a search in PBEsol, and also from where the other hybrid did, and corrected for its size, with r²SCAN's changes of energy in a larger supercell of 168 atoms", "program": "Our DFT code, after the semilocal runs in VASP 6.6.1, with our own scripts for the search, the relaxations and the size correction", "known_error": "As it's run here, against 9 measured levels of interstitials (all in Si or Ge), this method was 0.13 eV off on average, or 12% of the gap (28% at worst), where guessing mid-gap is 26% off. Any that it didn't find in the gap (2) count as at its edge. That missed our pass mark, since it lacked over a fifth of the levels. It gave no value for 1 more. The tests of the method as it's run here weren't blind: the calculation, and our rules for which values count, were refined after results on those cases had been seen, though nothing was fitted to them."}, "values": {"host_band_gap_eV": 5.78, "stable_charges": [2, 1, 0, -1, -2, -3], "transition_levels": [{"charges": "+2/+1", "above_valence_band_eV": 1.74, "below_conduction_band_eV": 4.05}, {"charges": "+1/0", "above_valence_band_eV": 3.63, "below_conduction_band_eV": 2.15}, {"charges": "0/-1", "above_valence_band_eV": 3.87, "below_conduction_band_eV": 1.92}, {"charges": "-1/-2", "above_valence_band_eV": 4.39, "below_conduction_band_eV": 1.39}, {"charges": "-2/-3", "above_valence_band_eV": 5.47, "below_conduction_band_eV": 0.31}], "capture_of_a_carrier": {"charge_before": 0, "captures": "hole", "zero_phonon_line_eV": 3.63, "relaxation_energy_eV": 2.38, "mean_phonon_energy_meV": null, "huang_rhys_factor": null, "classical_barrier_to_nonradiative_capture_eV": null, "emission_peak_if_radiative_eV": 1.24, "emission_width_at_300_K_eV": null}}}, "DD-RSH-CAM": {"method": {"name": "DD-RSH-CAM supercell at one k-point, with the atoms relaxed from where r²SCAN left them after a search in PBEsol, and also from where the other hybrid did, and corrected for its size, with r²SCAN's changes of energy in a larger supercell of 168 atoms", "program": "Our DFT code, after the semilocal runs in VASP 6.6.1, with our own scripts for the search, the relaxations and the size correction", "known_error": "As it's run here, against 9 measured levels of interstitials (all in Si or Ge), this method was 0.23 eV off on average, or 20% of the gap (54% at worst), and mostly too high, where guessing mid-gap is 26% off. Any that it didn't find in the gap (2) count as at its edge. That missed our pass mark, since it lacked over a fifth of the levels. It gave no value for 1 more. The tests of the method as it's run here weren't blind: the calculation, and our rules for which values count, were refined after results on those cases had been seen, though nothing was fitted to them."}, "values": {"host_band_gap_eV": 7.46, "stable_charges": [2, 1, -1, -2], "transition_levels": [{"charges": "+2/+1", "above_valence_band_eV": 3.67, "below_conduction_band_eV": 3.79}, {"charges": "+1/-1", "above_valence_band_eV": 5.1, "below_conduction_band_eV": 2.36}, {"charges": "-1/-2", "above_valence_band_eV": 5.75, "below_conduction_band_eV": 1.71}], "capture_of_a_carrier": {"charge_before": 2, "captures": "electron", "zero_phonon_line_eV": 3.79, "relaxation_energy_eV": 0.75, "mean_phonon_energy_meV": 119, "huang_rhys_factor": 6.3, "classical_barrier_to_nonradiative_capture_eV": 3.09, "emission_peak_if_radiative_eV": 3.04, "emission_width_at_300_K_eV": 0.71}}}}, "agreement": "The functionals r²SCAN, HSE06 and DD-RSH-CAM agree that this defect can turn positive (a donor level) or negative (an acceptor level), but not on its charges: in r²SCAN and HSE06 it is stable at a charge of +2, +1, 0, −1, −2 and −3; in DD-RSH-CAM at +2, +1, −1 and −2. A level counts here however deep it is, and needn't dope the crystal. Of the levels that can be compared, (+2/+1) differs most: r²SCAN, HSE06 and DD-RSH-CAM put it 27%, 30% and 49% of the way up their gaps, and differ by 22% of the gap. These results aren't independent: the hybrids start from r²SCAN's structures and spins, or from each other's, and try no other charge, and r²SCAN takes HSE06's band edges.", "formation_energy_from_the_elements_in_mid_gap": {"about": "The guest comes from its element at 0 K, and any atom that it replaces returns to its own, so no compound limits their chemical potentials. The Fermi level is in the middle of HSE06's gap, and each method has its own lowest charge there. The elements have r²SCAN's structures and magnetic orders in each method, but for weak moments and moves worth under 0.05 eV, and any change that r²SCAN found in a larger supercell is added in each. Unless it's noted otherwise, the r²SCAN and rev-vdW-DF2 values are VASP's, shifted by our DFT code's difference from it on single points in r²SCAN. The HSE06 value comes from the same code and supercells as its levels, with no dispersion forces. The rev-vdW-DF2 value comes from single points in VASP on r²SCAN's structures and spins, at each charge within 0.5 eV of the lowest in r²SCAN. HSE06's and rev-vdW-DF2's formation energies haven't been checked against measurements. The charge in mid-gap is +1 in r²SCAN, +1 in HSE06, 0 in rev-vdW-DF2. HSE06's value rests on elemental Co, and a hybrid is poorly suited to a magnetic metal.", "r²SCAN": {"program": "VASP, shifted towards our DFT code", "charge": 1, "energy_eV": 2.44}, "HSE06": {"program": "our DFT code", "charge": 1, "energy_eV": 1.67, "by_charge_with_fermi_level_at_valence_band_top_eV": {"+2": -2.96, "+1": -1.22, "0": 2.41, "−1": 6.27, "−2": 10.66, "−3": 16.14}}, "rev-vdW-DF2": {"program": "VASP, shifted towards our DFT code", "charge": 0, "energy_eV": 2.64}, "agreement": {"on_the_sign": "they agree", "spread_eV": 0.97, "spread_as_percent_of_the_mean_size": 43}}, "explaining_quantities": {"about": "These are for the first supercell, and the charges that came out stable, except those whose energy is only an estimate. Each functional relaxes from the last one's structure, and stops once it's predicted to gain under 8 meV more (16 in r²SCAN, after its first step), so distances may be a few hundredths of an Å off its own minimum, or still the last one's. One k-point can split bonds that should be equal, by as much as 6% for a soft centre in a narrow gap, and so a splitting of that size doesn't show a real distortion. A guest's move off its site may be false too. Orbitals are Kohn–Sham ones at the supercell's one k-point, which misses the band edges, and count from that functional's own valence-band top with no correction for the cell's charge, so they aren't transition levels. The nearest atoms needn't all be bonded.", "host_band_edges_on_r²SCAN's_structure_with_the_mean_potentials_aligned": {"r²SCAN": {"valence_band_top_eV": 0.0, "conduction_band_bottom_eV": 4.94}, "HSE06": {"valence_band_top_eV": -0.61, "conduction_band_bottom_eV": 5.17}}, "host_static_permittivity_in_r²SCAN_principal_values": [5.0, 5.1, 8.9], "r²SCAN": {"moments_and_shares": "within VASP's atomic spheres", "by_charge": {"+2": {"nearest_atoms_Å": {"N": [2.07, 2.09, 2.16, 2.18, 2.27]}, "largest_move_of_a_host_atom_Å": 0.54, "the_cell's_moment_μB": 3, "moment_on_the_guest_μB": 2.54, "highest_filled_orbital": {"eV": -0.1, "percent_on_the_guest": 1}, "lowest_empty_orbital": {"eV": 1.35, "percent_on_the_guest": 92}}, "+1": {"nearest_atoms_Å": {"N": [2.13, 2.18, 2.24, 2.28, 2.31]}, "largest_move_of_a_host_atom_Å": 0.45, "the_cell's_moment_μB": 2, "moment_on_the_guest_μB": 1.85, "highest_filled_orbital": {"eV": 2.24, "percent_on_the_guest": 95}, "lowest_empty_orbital": {"eV": 4.05, "percent_on_the_guest": 69}}, "0": {"nearest_atoms_Å": {"N": [1.88, 1.89], "C": [1.93, 1.95]}, "largest_move_of_a_host_atom_Å": 0.49, "the_cell's_moment_μB": 1, "moment_on_the_guest_μB": 1.21, "highest_filled_orbital": {"eV": 1.47, "percent_on_the_guest": 89}, "lowest_empty_orbital": {"eV": 3.41, "percent_on_the_guest": 92}}, "-1": {"is_settled": false, "nearest_atoms_Å": {"C": [1.85, 1.85], "N": [1.89, 1.94]}, "largest_move_of_a_host_atom_Å": 0.44, "the_cell's_moment_μB": 2, "moment_on_the_guest_μB": 1.57, "highest_filled_orbital": {"eV": 2.58, "percent_on_the_guest": 31}, "lowest_empty_orbital": {"eV": 3.7, "percent_on_the_guest": 83}}, "-2": {"nearest_atoms_Å": {"C": [1.87, 1.9, 1.92], "N": [2.1, 2.11, 2.14]}, "largest_move_of_a_host_atom_Å": 0.74, "the_cell's_moment_μB": 1, "moment_on_the_guest_μB": 1.04, "highest_filled_orbital": {"eV": 2.15, "percent_on_the_guest": 23}, "lowest_empty_orbital": {"eV": 3.86, "percent_on_the_guest": 83}}, "-3": {"nearest_atoms_Å": {"C": [1.83, 1.83, 1.84], "N": [2.12, 2.13]}, "largest_move_of_a_host_atom_Å": 0.82, "the_cell's_moment_μB": 0, "highest_filled_orbital": {"eV": 2.79, "percent_on_the_guest": 85}, "lowest_empty_orbital": {"eV": 5.09, "percent_on_the_guest": 16}}}}, "HSE06": {"moments_and_shares": "Hirshfeld's and Voronoi's, in our DFT code", "by_charge": {"+2": {"nearest_atoms_Å": {"N": [2.07, 2.1, 2.13, 2.17, 2.28]}, "largest_move_of_a_host_atom_Å": 0.53, "the_cell's_moment_μB": 3, "moment_on_the_guest_μB": 2.64, "highest_filled_orbital": {"eV": -0.11, "percent_on_the_guest": 0}, "lowest_empty_orbital": {"eV": 3.31, "percent_on_the_guest": 84}}, "+1": {"nearest_atoms_Å": {"N": [2.14, 2.21, 2.21, 2.33, 2.36]}, "largest_move_of_a_host_atom_Å": 0.41, "the_cell's_moment_μB": 2, "moment_on_the_guest_μB": 1.88, "highest_filled_orbital": {"eV": 1.76, "percent_on_the_guest": 88}, "lowest_empty_orbital": {"eV": 5.42, "percent_on_the_guest": 22}}, "0": {"nearest_atoms_Å": {"N": [1.85, 1.87], "C": [1.94, 1.95]}, "largest_move_of_a_host_atom_Å": 0.49, "the_cell's_moment_μB": 1, "moment_on_the_guest_μB": 1.29, "highest_filled_orbital": {"eV": 1.35, "percent_on_the_guest": 36}, "lowest_empty_orbital": {"eV": 4.79, "percent_on_the_guest": 24}}, "-1": {"nearest_atoms_Å": {"C": [1.84, 1.84], "N": [1.88, 1.92]}, "largest_move_of_a_host_atom_Å": 0.42, "the_cell's_moment_μB": 2, "moment_on_the_guest_μB": 1.69, "highest_filled_orbital": {"eV": 2.73, "percent_on_the_guest": 16}, "lowest_empty_orbital": {"eV": 5.23, "percent_on_the_guest": 58}}, "-2": {"nearest_atoms_Å": {"C": [1.87, 1.9, 1.91], "N": [2.07, 2.07, 2.13]}, "largest_move_of_a_host_atom_Å": 0.75, "the_cell's_moment_μB": 1, "moment_on_the_guest_μB": 1.17, "highest_filled_orbital": {"eV": 2.44, "percent_on_the_guest": 12}, "lowest_empty_orbital": {"eV": 5.61, "percent_on_the_guest": 38}}, "-3": {"nearest_atoms_Å": {"C": [1.82, 1.82, 1.83], "N": [2.1, 2.1]}, "largest_move_of_a_host_atom_Å": 0.82, "the_cell's_moment_μB": 0, "highest_filled_orbital": {"eV": 2.46, "percent_on_the_guest": 18}, "lowest_empty_orbital": {"eV": 5.97, "percent_on_the_guest": 4}}}}, "DD-RSH-CAM": {"moments_and_shares": "Hirshfeld's and Voronoi's, in our DFT code", "by_charge": {"+2": {"nearest_atoms_Å": {"N": [2.11, 2.15, 2.15, 2.2, 2.39]}, "largest_move_of_a_host_atom_Å": 0.48, "the_cell's_moment_μB": 3, "moment_on_the_guest_μB": 2.81, "highest_filled_orbital": {"eV": -0.13, "percent_on_the_guest": 0}, "lowest_empty_orbital": {"eV": 6.46, "percent_on_the_guest": 41}}, "+1": {"nearest_atoms_Å": {"N": [2.2, 2.24, 2.26, 2.41, 2.46], "C": [2.68, 2.7]}, "largest_move_of_a_host_atom_Å": 0.34, "the_cell's_moment_μB": 2, "moment_on_the_guest_μB": 1.94, "highest_filled_orbital": {"eV": 1.03, "percent_on_the_guest": 89}, "lowest_empty_orbital": {"eV": 7.31, "percent_on_the_guest": 9}}, "-1": {"nearest_atoms_Å": {"C": [1.86, 1.86], "N": [1.96, 2.01]}, "largest_move_of_a_host_atom_Å": 0.5, "the_cell's_moment_μB": 2, "moment_on_the_guest_μB": 2.27, "highest_filled_orbital": {"eV": 3.06, "percent_on_the_guest": 14}, "lowest_empty_orbital": {"eV": 7.36, "percent_on_the_guest": 12}}, "-2": {"nearest_atoms_Å": {"C": [1.97, 2.02, 2.04], "N": [2.18, 2.27, 2.27]}, "largest_move_of_a_host_atom_Å": 0.58, "the_cell's_moment_μB": 1, "moment_on_the_guest_μB": 2.32, "highest_filled_orbital": {"eV": 3.34, "percent_on_the_guest": 14}, "lowest_empty_orbital": {"eV": 6.69, "percent_on_the_guest": 9}}}}}, "structure": {"host": {"relaxed_in": "r²SCAN", "relaxed_by": "our DFT code", "cell": {"a": 5.467, "b": 13.926, "c": 4.85}, "sites": [["Si", "8b", 0.097, 0.2023, 0], ["C", "4a", 0, 0, 0.0491], ["N", "8b", 0.0282, 0.0856, 0.0553], ["N", "8b", 0.1257, 0.228, 0.6543]], "starting_structure": "a calculated one from the Materials Project"}, "defect_in_r²SCAN": {"supercell_vectors_Å": [[10.935, 0.0, 0.0], [5.467, -6.963, -7.274], [5.467, 6.963, -7.274]], "the_16_nearest_atoms_from_the_guest_by_charge_Å": {"+2": [["N", 0.23, 0.03, -2.06], ["N", 0.21, 0.09, 2.08], ["N", -2.16, -0.01, 0.01], ["N", 0.84, -1.95, 0.52], ["N", 2.26, 0.2, 0.02], ["C", -2.39, 1.22, 0.0], ["C", 0.11, 1.22, -2.4], ["C", 0.14, 1.27, 2.42], ["Si", 0.72, -1.59, 2.23], ["Si", 2.38, -1.51, -0.22], ["Si", -0.34, -3.04, -0.21], ["C", 2.79, 1.32, 0.02], ["Si", 0.72, -1.58, -2.6], ["N", -0.48, -2.61, -1.88], ["N", -1.85, -2.64, 0.57], ["Si", -2.98, -1.58, -0.21]], "+1": [["N", -0.15, -0.03, -2.13], ["N", -0.16, 0.02, 2.18], ["N", -0.78, -2.03, 0.53], ["N", -2.28, 0.13, 0.04], ["N", 2.31, -0.05, 0.03], ["C", -0.05, 1.17, -2.41], ["C", -0.09, 1.21, 2.43], ["C", 2.48, 1.17, 0.01], ["Si", -2.3, -1.57, -0.22], ["Si", -0.64, -1.64, 2.22], ["C", -2.77, 1.26, 0.03], ["Si", 0.42, -3.06, -0.21], ["Si", -0.64, -1.62, -2.6], ["N", 0.55, -2.67, -1.89], ["N", 1.93, -2.69, 0.56], ["Si", 3.05, -1.61, -0.21]], "0": [["N", -1.53, 0.13, -1.09], ["N", 1.45, -0.04, 1.21], ["C", -1.08, 1.32, -0.91], ["C", 1.14, 1.2, 1.03], ["N", -0.5, -2.34, -0.52], ["Si", -1.82, -1.53, -1.33], ["Si", 2.02, -1.64, 1.11], ["N", -1.24, 2.52, -1.14], ["N", 1.38, 2.38, 1.36], ["N", 2.24, -2.06, -0.55], ["Si", -0.71, -2.89, 1.12], ["N", -1.92, -1.93, 1.89], ["Si", 0.96, -2.91, -1.31], ["N", 0.82, -2.63, 1.88], ["N", 1.67, 0.07, -3.44], ["N", -3.28, -1.96, -0.55]], "-1, not settled": [["C", 1.2, 1.04, 0.94], ["C", -1.08, 1.05, -1.07], ["N", -1.44, -0.22, -1.21], ["N", 1.51, -0.23, 1.19], ["Si", 1.95, -1.83, 0.92], ["Si", -1.82, -1.82, -1.51], ["N", 1.6, 2.18, 1.36], ["N", -1.44, 2.16, -1.55], ["N", -0.62, -2.87, -0.77], ["N", 2.14, -2.27, -0.76], ["N", 0.76, -2.86, 1.66], ["Si", -0.76, -3.22, 0.91], ["N", -1.98, -2.26, 1.67], ["Si", 0.91, -3.22, -1.52], ["N", -1.46, -0.26, 3.59], ["Si", 0.96, 3.68, 0.93]], "-2": [["C", -1.73, 0.71, 0.01], ["C", 0.36, 0.65, -1.75], ["C", 0.35, 0.66, 1.76], ["N", 0.67, -0.63, -1.89], ["N", 0.6, -0.61, 1.93], ["N", -2.07, -0.55, 0.05], ["N", -2.33, 1.84, 0.02], ["N", 0.38, 1.66, -2.54], ["N", 0.4, 1.69, 2.54], ["N", 3.11, -0.66, 0.11], ["N", 1.33, -2.84, 0.54], ["Si", 1.08, -2.19, 2.13], ["Si", -2.62, -2.09, -0.2], ["C", 3.37, 0.52, 0.05], ["Si", 1.08, -2.12, -2.53], ["N", -1.48, -3.2, 0.55]], "-3": [["C", 0.39, 0.65, -1.66], ["C", 0.38, 0.66, 1.67], ["C", -1.73, 0.62, 0.03], ["N", 0.68, -0.64, -1.9], ["N", 0.58, -0.62, 1.95], ["N", -2.46, -0.49, 0.05], ["N", -2.23, 1.83, 0.07], ["N", 0.41, 1.66, -2.49], ["N", 0.43, 1.69, 2.47], ["N", 1.33, -2.86, 0.54], ["Si", 1.07, -2.18, 2.13], ["N", 3.15, -0.71, 0.11], ["C", 3.35, 0.48, 0.05], ["Si", -2.66, -2.08, -0.19], ["Si", 1.08, -2.12, -2.53], ["N", -1.48, -3.17, 0.54]]}}}, "notes": {"on all the methods": ["Charges from +3 to −3 were calculated, in a supercell of 84 atoms whose images lie 10.9 Å apart. There, at one mean-value k-point, away from Γ, VASP relaxed 144 defect structures with PBEsol, and then, with r²SCAN, the best at each charge that the defect held. A relaxation stops, often at its first step in the second functional, once it is predicted to gain under 4 meV more in the first or 8 meV in the second (16 after its first step), and that gain is counted. One that runs out of steps may have up to 50 meV left. The size correction (after Kumagai and Oba) uses a static permittivity of 5.0 to 8.9 by axis. Of the structures in PBEsol, 72 began from random places, at charges of +2, +1, 0, −1, −2 and −3. Where PBEsol left other forms near the best there, the lowest few were relaxed in r²SCAN too. Last, 14 in PBEsol began from the best structure of a nearby charge. That stage, with its finds carried to nearby charges, lowered the first supercell's own state by 0.18 eV at +1.", "Only its likeliest places and some random ones were calculated, so a lower one may have been missed.", "A guest that takes a host atom's site, and leaves that atom between the others, can count as this defect too, but the search often misses such forms. The values aren't compared with those of the two as separate defects, which may cost less.", "Only the nearest neighbours are listed, so longer bonds may be left out.", "Every value leaves out spin–orbit coupling, which in r²SCAN hardly changes the host's gap.", "The host was relaxed with its symmetry kept. On a coarser k-mesh that both codes took, VASP's gap with the supercell's PAW files differs from our DFT code's in HSE06 by +0.001 eV (+0.0%), and in DD-RSH-CAM by +0.026 eV (+0.4%).", "DD-RSH-CAM's share of exact exchange comes from the electronic permittivity in r²SCAN, and wasn't made self-consistent. Fitted to the screening in the random-phase approximation on r²SCAN's bands, its inverse range is 1.31 Å⁻¹.", "The search can still miss a lower structure. In 91 settled defects of a random sample, twelve further random starting structures at each charge that they held lowered the least energy at some Fermi level by over 0.1 eV in 11, in r²SCAN's first supercell. The median of those falls was 0.4 eV (17% of the gap), and the largest 1.9 eV. Counting unstable charges too, 27 of 424 states fell by over 0.1 eV. This record's values include no such further random structures.", "At a charge of +1, the stage with random starts replaced the search's earlier state, for a gain of under 0.5 eV. That earlier state didn't go on to any larger supercell or hybrid, where it could be the lower. ", "To scale any error here, 0.1 eV is 1.7% of this crystal's gap in HSE06. The tests and other runs of ours that the methods' notes cite mostly used earlier builds of the programs."], "on r²SCAN": ["Aligned by the mean electrostatic potential, HSE06's valence-band top lies 0.61 eV below r²SCAN's, and its conduction-band bottom 0.23 eV above r²SCAN's, whose gap is 4.94 eV with the supercell's settings. Unless it is said below, a deep level stays put while those edges move, so its depth changes by that edge's shift.", "With r²SCAN, VASP also relaxed the states that are stable or nearly so in a larger supercell, of 168 atoms whose images lie 13.9 Å apart, and corrected them likewise. That changed their energies by −0.06 eV at +2, −0.03 eV at +1, +0.02 eV at 0, +0.03 eV at −1, −0.05 eV at −2 and −0.05 eV at −3. The results include those changes, while the structures and the relaxation that follows a capture are the first cell's. Any other charge takes the change of the nearest one that was repeated. Counting from the valence-band top, the first cell alone gave (+2/+1) at 1.53 eV; (+1/0) at 3.03 eV; (0/−1) at 3.91 eV; (−1/−2) at 4.12 eV; (−2/−3) at 5.21 eV.", "At a charge of +2, with three unpaired electrons and 89% of the atoms' spin on one Co, it has 5 N at 2.07 to 2.27 Å. At a charge of +1, with two unpaired electrons and 95% of the atoms' spin on one Co, it has 5 N at 2.13 to 2.31 Å. At a charge of 0, with one unpaired electron and 86% of the atoms' spin on one Co, it has 2 N at 1.89 Å and 2 C at 1.94 Å. At a charge of −1, with two unpaired electrons and 87% of the atoms' spin on one Co, it has 2 C at 1.85 Å and 2 N at 1.89 to 1.94 Å. At a charge of −2, with one unpaired electron and 83% of the atoms' spin on one Co, it has 3 C at 1.87 to 1.92 Å and 3 N at 2.10 to 2.14 Å, and 2 C atoms have moved 0.7 Å towards it.", "At a charge of 0 the defect can capture a hole from the valence-band top, which frees 3.09 eV. The atoms then rearrange, by 14.0 amu^½ Å in mass-weighted distance, and give 2.05 eV to phonons, so the emission peaks at 1.04 eV. Of that relaxation, 0.25 eV is the correction for the cell's size, mostly for the ions' polarisation beyond it. The motion and its forces are only those within the cell. An atom moves by 1.5 Å or more, even to the nearest copy of the final structure. Any error in HSE06's gap passes into these energies. So this capture's relaxation probably includes a step from one well to another, which one pair of parabolas doesn't describe, and no phonon energy, Huang–Rhys factor, barrier or width is given. This isn't the light of a transition within Co's own d or f shells, which wasn't calculated. The hole is taken from its band's edge, though by this method it first traps itself in this crystal, by 0.30 eV, which would lower the zero-phonon line by as much. In our tests of an earlier version of this method in GaN, emission peaks were 0.15 to 0.9 eV too low, or 4 to 26% of its gap.", "Where Co has a partly filled d or f shell, its levels are less sure, since r²SCAN misplaces such a shell. The spin isn't settled, since in the first supercell, with no unpaired electrons the charge of −1 lies only about 0.12 eV higher than with two.", "With the Fermi level less than 1.00 eV above the valence-band top, or less than 0.50 eV below the conduction-band bottom, its energy is below zero, so it would form until it had pushed the Fermi level back.", "The size correction reaches 2.2 eV in the first supercell, so the energy at a charge of +2 and −3 is less sure. By this method, the last electron at a charge of −3 is bound hardly more deeply, if at all, than one that traps itself in the perfect crystal, which gains 1.38 eV with its self-interaction avoided. So it may belong or pass to the host, and that charge may not be stable. The charge −1 is stable by only 0.07 eV, which is within this method's error, so it may not be stable at all. Its structure at a charge of −3 isn't described here, and may differ by bonds that are broken or made. HSE06 often makes so wide a gap too narrow, by a few tenths of an eV or, in the widest, by over 2 eV, so levels may lie further from one edge or both than is given, and one just inside the true gap may be missed. The edges' error also passes into the formation energies of charged states, and of those with a shallow or localised carrier.", "The chemical potentials rest on energies at 0 K in r²SCAN, by our DFT code, of the elements, the host and any competing phases, each relaxed within its symmetry and searched for lower magnetic states in small cells. Those phases were picked from lists of known and predicted crystals by earlier calculations and learned potentials' estimates, so one may have been missed. Unmeasured cells that seem to be only the host with a little of the guest weren't counted."], "on HSE06": ["Our DFT code then relaxed the perfect cell and ten of the defect's structures in HSE06, on the same lattice. The perfect cell's atoms moved by up to 0.01 Å, which gained 0.07 eV, and the defect's structures were given the same moves beforehand. The valence-band top and the gap of 5.78 eV are HSE06's by our DFT code for the crystal's own cell, whose atoms were relaxed likewise, but on a k-mesh and with its symmetry kept. That widened the gap by 0.01 eV.", "At each structure's end our DFT code searched for a lower electronic state, with the net spin free. The atoms were held in that search, so it can miss a state that is lower only once they have moved. For the states that count it found none more than 0.03 eV lower.", "At a charge of 0 the defect was also relaxed from the structure and spin that it has in DD-RSH-CAM, which gave no clearly lower state that it holds tightly. At a charge of −2 the defect was also relaxed from the structure and spin that it has in DD-RSH-CAM, which gave no clearly lower state that it holds tightly. At a charge of −3 the defect was also relaxed from the structure and spin that it has in DD-RSH-CAM, which gave no clearly lower state that it holds tightly.", "With r²SCAN, VASP also relaxed the states that are stable or nearly so in a larger supercell, of 168 atoms whose images lie 13.9 Å apart, and corrected them likewise. That changed their energies by −0.06 eV at +2, −0.03 eV at +1, +0.02 eV at 0, +0.03 eV at −1, −0.05 eV at −2 and −0.05 eV at −3. HSE06 wasn't run in that cell, and its energies at those charges are given the same changes. Any other charge takes the change of the nearest one that was repeated.", "As the Fermi level rises through the gap, the defect's charge goes from +2 to +1, then 0, then −1, then −2, then −3. (+2/+1) lies 1.74 eV above the valence-band top and 4.05 eV below the conduction-band bottom. (+1/0) lies 3.63 eV above the valence-band top and 2.15 eV below the conduction-band bottom. (0/−1) lies 3.87 eV above the valence-band top and 1.92 eV below the conduction-band bottom. (−1/−2) lies 4.39 eV above the valence-band top and 1.39 eV below the conduction-band bottom. (−2/−3) lies 5.47 eV above the valence-band top and 0.31 eV below the conduction-band bottom.", "Counting from the valence-band top, the study from r²SCAN's energies, in HSE06's gap of 5.77 eV on r²SCAN's structure, has (+2/+1) at 1.56 eV; (+1/0) at 3.09 eV; (0/−1) at 3.91 eV; (−1/−2) at 4.04 eV; (−2/−3) at 5.22 eV.", "At a charge of +2, with three unpaired electrons and 88% of the atoms' spin on one Co, it has 5 N at 2.07 to 2.28 Å. At a charge of +1, with two unpaired electrons and 93% of the atoms' spin on one Co, it has 5 N at 2.14 to 2.36 Å. At a charge of 0, with one unpaired electron and 80% of the atoms' spin on one Co, it has 2 N at 1.86 Å and 2 C at 1.94 Å. At a charge of −1, with two unpaired electrons and 83% of the atoms' spin on one Co, it has 2 C at 1.84 Å and 2 N at 1.88 to 1.92 Å. At a charge of −2, with one unpaired electron and 80% of the atoms' spin on one Co, it has 3 C at 1.87 to 1.91 Å and 3 N at 2.07 to 2.13 Å, and 2 C atoms have moved 0.7 Å towards it.", "The defect's own relaxation in HSE06 gained 0.03 eV at +2, 0.05 eV at +1, 0.03 eV at 0, 0.02 eV at −1, 0.03 eV at −2 and 0.04 eV at −3.", "At a charge of 0 the defect can capture a hole from the valence-band top, which frees 3.63 eV. The atoms then rearrange, by 13.7 amu^½ Å in mass-weighted distance, and give 2.38 eV to phonons, so the emission peaks at 1.24 eV. Of that relaxation, 0.27 eV is the correction for the cell's size, mostly for the ions' polarisation beyond it. The motion and its forces are only those within the cell. An atom moves by 1.5 Å or more, even to the nearest copy of the final structure. Any error in HSE06's gap passes into these energies. So this capture's relaxation probably includes a step from one well to another, which one pair of parabolas doesn't describe, and no phonon energy, Huang–Rhys factor, barrier or width is given. This isn't the light of a transition within Co's own d or f shells, which wasn't calculated. This hybrid's light, as it's calculated here, wasn't checked against measurement.", "Where Co has a partly filled d or f shell, its levels are less sure, since its starting structures and spins come from semilocal functionals, and a hybrid too can misplace such a shell.", "In the study in r²SCAN, the last electron at a charge of −3 is bound hardly more deeply, if at all, than one that traps itself in the perfect crystal, which gains 1.38 eV with its self-interaction avoided. So it may belong or pass to the host, and that charge may not be stable. HSE06 often makes so wide a gap too narrow, by a few tenths of an eV or, in the widest, by over 2 eV, so levels may lie further from one edge or both than is given, and one just inside the true gap may be missed."], "on DD-RSH-CAM": ["Our DFT code then relaxed the perfect cell and ten of the defect's structures in DD-RSH-CAM, on the same lattice. The perfect cell's atoms moved by up to 0.05 Å, which gained 0.35 eV, and the defect's structures were given the same moves beforehand. The valence-band top and the gap of 7.46 eV are DD-RSH-CAM's by our DFT code for the crystal's own cell, whose atoms were relaxed likewise, but on a k-mesh and with its symmetry kept. That widened the gap by 0.04 eV. DD-RSH-CAM's share of exact exchange falls from 100% at short range to 30% at long range, which is the inverse of the crystal's electronic permittivity, and is half way between at 0.4 Å.", "At each structure's end our DFT code searched for a lower electronic state, with the net spin free. The atoms were held in that search, so it can miss a state that is lower only once they have moved. At a charge of −3 the state that counts is that search's, with opposed moments and no net spin, and lies 0.34 eV below the state with no net spin from which the search began, which is part of its gain on relaxing.", "At a charge of 0 the defect was also relaxed from the structure and spin that it has in HSE06, which gave no clearly lower state that it holds tightly. At a charge of −2 the defect was also relaxed from the structure and spin that it has in HSE06, which gave no clearly lower state that it holds tightly. At a charge of −3 the defect was also relaxed from the structure and spin that it has in HSE06, which gave no clearly lower state that it holds tightly.", "With r²SCAN, VASP also relaxed the states that are stable or nearly so in a larger supercell, of 168 atoms whose images lie 13.9 Å apart, and corrected them likewise. That changed their energies by −0.06 eV at +2, −0.03 eV at +1, +0.02 eV at 0, +0.03 eV at −1, −0.05 eV at −2 and −0.05 eV at −3. DD-RSH-CAM wasn't run in that cell, and its energies at those charges are given the same changes. Any other charge takes the change of the nearest one that was repeated.", "As the Fermi level rises through the gap, the defect's charge goes from +2 to +1, then −1, then −2. (+2/+1) lies 3.67 eV above the valence-band top and 3.79 eV below the conduction-band bottom. (+1/−1) lies 5.10 eV above the valence-band top and 2.36 eV below the conduction-band bottom. It takes more than one electron at once (negative U), and there the charge 0 lies 0.26 eV higher. (−1/−2) lies 5.75 eV above the valence-band top and 1.71 eV below the conduction-band bottom.", "Counting from the valence-band top, the study from r²SCAN's energies, in HSE06's gap of 5.8 eV, has (+2/+1) at 1.56 eV; (+1/0) at 3.09 eV; (0/−1) at 3.91 eV; (−1/−2) at 4.04 eV; (−2/−3) at 5.22 eV. That puts (+2/+1) 4.21 eV, (+1/0) 2.69 eV, (0/−1) 1.86 eV, (−1/−2) 1.73 eV and (−2/−3) 0.56 eV below HSE06's conduction-band bottom.", "At a charge of +2, with three unpaired electrons and 94% of the atoms' spin on one Co, it has 5 N at 2.11 to 2.39 Å. At a charge of +1, with two unpaired electrons and 96% of the atoms' spin on one Co, it has 5 N at 2.20 to 2.46 Å and 1 C at 2.68 Å. At a charge of −1, with two unpaired electrons and 88% of the atoms' spin on one Co, it has 2 C at 1.86 Å and 2 N at 1.96 to 2.01 Å. At a charge of −2, with one unpaired electron and 64% of the atoms' spin on one Co, it has 3 C at 1.97 to 2.04 Å and 3 N at 2.18 to 2.27 Å.", "The defect's own relaxation in DD-RSH-CAM gained 0.19 eV at +2, 0.22 eV at +1, 0.30 eV at 0, 0.13 eV at −1, 0.38 eV at −2 and 0.53 eV at −3.", "At a charge of +2 the defect can capture an electron from the conduction-band bottom, which frees 3.79 eV. The atoms then move, by 1.8 amu^½ Å in mass-weighted distance, and give 0.75 eV to phonons, so the emission peaks at 3.04 eV. Of that relaxation, 0.28 eV is the correction for the cell's size, mostly for the ions' polarisation beyond it. The motion and its forces are only those within the cell. By the forces that set off that motion, the phonons' mean energy is 119 meV, and so the Huang–Rhys factor is 6.3. That makes the band 0.70 eV wide at half its height in the cold, and 0.71 eV at 300 K. The two states' parabolas cross 3.1 eV up, which is the classical barrier to capture without light. Any error in DD-RSH-CAM's gap passes into these energies. Stiff modes rule the phonons' mean energy, so the Huang–Rhys factor is a lower bound. This isn't the light of a transition within Co's own d or f shells, which wasn't calculated. This hybrid's light, as it's calculated here, wasn't checked against measurement.", "Where Co has a partly filled d or f shell, its levels are less sure, since its starting structures and spins come from semilocal functionals, and a hybrid too can misplace such a shell."]}, "run_times": ["HSE06 single point, with a search for lower states, in our DFT code, 2 runs (84 to 85 atoms): 339 to 1,730 s each on 8 vCPUs (Intel Xeon).", "HSE06 relaxation, with a search for lower states, in our DFT code, 12 runs (84 to 85 atoms): 338 to 2,583 s each on 8 vCPUs (AMD EPYC, Intel Xeon).", "HSE06 band edges of the host in our DFT code (14 atoms): 15 s on 16 vCPUs (AMD EPYC).", "HSE06 relaxation of the host's own cell in our DFT code (14 atoms): 46 s on 8 vCPUs (Intel Xeon).", "HSE06 band edges of the host in our DFT code (14 atoms): 40 s on 8 vCPUs (AMD EPYC).", "DD-RSH-CAM single point, with a search for lower states, in our DFT code, 2 runs (84 to 85 atoms): 1,640 to 2,076 s each on 8 vCPUs (Intel Xeon).", "DD-RSH-CAM relaxation, with a search for lower states, in our DFT code, 13 runs (84 to 85 atoms): 698 to 11,169 s each on 8 vCPUs (AMD EPYC, Intel Xeon).", "DD-RSH-CAM band edges of the host in our DFT code (14 atoms): 22 s on 16 vCPUs (AMD EPYC).", "DD-RSH-CAM relaxation of the host's own cell in our DFT code (14 atoms): 86 s on 8 vCPUs (AMD EPYC).", "DD-RSH-CAM band edges of the host in our DFT code (14 atoms): 120 s on 8 vCPUs (Intel Xeon).", "HSE06 single point of a reference in our DFT code (2 atoms): 349 s on 8 vCPUs (AMD EPYC).", "r²SCAN single point, with a search for lower states, in our DFT code, 7 runs (84 to 85 atoms): 43 to 183 s each on 8 vCPUs (AMD EPYC, Intel Xeon).", "r²SCAN single point of a reference in our DFT code (2 atoms): 28 s on 8 vCPUs (AMD EPYC).", "G₀W₀ of the host in our DFT code (14 atoms): 20 s on 16 vCPUs (Intel Xeon).", "G₀W₀ of a doped supercell in our DFT code (85 atoms): 45 s on 16 vCPUs (AMD EPYC)."]}